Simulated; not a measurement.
{"formula": "CuMg14VO16", "space_group": "Pmmm", "property": "relaxed structure and formation energy", "method": {"name": "r²SCAN+U (U = 1 eV on V)", "program": "dft", "known_error": "On oxides and halides with a U in our tests, it missed measured formation enthalpies by 0.03 eV per atom and volumes by 1% on average. Its competing phases and elements may have used any of our builds. Put on one zero, their energies agreed within 0.13 meV per atom in nine of ten, but about one magnetic run in fifty ended in another state."}, "notes": ["A learned potential took the relaxation's first steps, and DFT finished it. No distortion of lower symmetry was looked for, except any that an order of spins or orbitals brings, so the crystal may be unstable against one.", "The hull is built from a list of measured and predicted phases of these elements, in the same method. Most of those were relaxed by a learned potential and then loosely by DFT, which in a few left the potential's cell as it was.", "The energies of the metals with a U, and of O₂, F₂ and Cl₂, each have a shift that is fitted to measured formation enthalpies.", "The states at the Fermi level are averaged over about 0.1 eV.", "A label such as Mg1 counts that element's sites, in the structure's order.", "The formation energy is relative to fcc Cu, hcp Mg, V's fitted energy and O₂'s fitted energy.", "r²SCAN binds monovalent Cu in oxides too weakly against divalent Cu and the metal, by about 0.1 eV for each Cu atom in our test against measurement. So it makes Cu₂O unstable against CuO and Cu, though the real one is stable.", "r²SCAN+U can choose the wrong magnetic order, or give one to a crystal that really has none."], "caution": "Some of these results are doubtful; see the notes after them.", "structure": {"cell": {"a": 4.184, "b": 8.438, "c": 8.496}, "sites": [["Cu", "1a", 0, 0, 0], ["Mg", "1e", 0, 0.5, 0], ["Mg", "1g", 0, 0.5, 0.5], ["Mg", "2o", 0.5, 0.2487, 0], ["Mg", "2p", 0.5, 0.2524, 0.5], ["Mg", "2s", 0.5, 0, 0.244], ["Mg", "2t", 0.5, 0.5, 0.2487], ["Mg", "4u", 0, 0.2496, 0.2469], ["V", "1c", 0, 0, 0.5], ["O", "1b", 0.5, 0, 0], ["O", "1d", 0.5, 0, 0.5], ["O", "1f", 0.5, 0.5, 0], ["O", "1h", 0.5, 0.5, 0.5], ["O", "2m", 0, 0.2573, 0], ["O", "2n", 0, 0.2517, 0.5], ["O", "2q", 0, 0, 0.2626], ["O", "2r", 0, 0.5, 0.2515], ["O", "4v", 0.5, 0.2487, 0.2503]], "relaxed_in": "r²SCAN+U (U = 1 eV on V)", "before_relaxation": {"source": "a calculated one from the Materials Project", "space_group": "Pmmm", "cell": {"a": 4.239, "b": 8.557, "c": 8.613}, "sites": [["Cu", "1a", 0, 0, 0], ["Mg", "1e", 0, 0.5, 0], ["Mg", "1g", 0, 0.5, 0.5], ["Mg", "2o", 0.5, 0.2482, 0], ["Mg", "2p", 0.5, 0.2529, 0.5], ["Mg", "2s", 0.5, 0, 0.2425], ["Mg", "2t", 0.5, 0.5, 0.2485], ["Mg", "4u", 0, 0.2497, 0.2462], ["V", "1c", 0, 0, 0.5], ["O", "1b", 0.5, 0, 0], ["O", "1d", 0.5, 0, 0.5], ["O", "1f", 0.5, 0.5, 0], ["O", "1h", 0.5, 0.5, 0.5], ["O", "2m", 0, 0.2589, 0], ["O", "2n", 0, 0.2512, 0.5], ["O", "2q", 0, 0, 0.2642], ["O", "2r", 0, 0.5, 0.2523], ["O", "4v", 0.5, 0.2484, 0.2504]]}}, "values": {"formation_energy_eV_per_atom": -2.847, "energy_above_hull_meV_per_atom": 58, "band_gap_eV": 0.0, "states_at_fermi_level_per_eV_per_atom": 0.05, "unenhanced_sommerfeld_coefficient_mJ_per_K2_per_mol_of_atoms": 0.12, "density_g_per_cm3": 3.93, "volume_Å3_per_atom": 9.37, "magnetic_order": "ferromagnetic", "kind_of_order_is_decided_in_this_method": false, "net_moment_μB_per_formula_unit": 2.88, "dimensions_of_bonding": 3, "is_polar": false, "nearest_neighbours_Å": {"V–O": 2.02, "Mg–O": 2.05, "Cu–O": 2.09}, "neighbours": {"Cu": "6 O (2 at 2.09, 2 at 2.17 and 2 at 2.23 Å) [CuO₆ octahedron]", "Mg1, Mg2, Mg3, Mg4, Mg5, Mg6 and Mg7": "6 O at 2.05 to 2.18 Å [MgO₆ octahedron, angles 86 to 95°]", "V": "6 O (2 at 2.02, 2 at 2.09 and 2 at 2.12 Å) [VO₆ octahedron]", "O1": "4 Mg (2 at 2.07 and 2 at 2.10 Å) and 2 Cu at 2.09 Å", "O2": "2 V at 2.09 Å and 4 Mg (2 at 2.13 and 2 at 2.18 Å)", "O3, O4, O8 and O9": "6 Mg at 2.09 to 2.14 Å", "O5": "5 Mg (1 at 2.05, 2 at 2.09 and 2 at 2.10 Å) and 1 Cu at 2.17 Å", "O6": "5 Mg (3 at 2.09 and 2 at 2.15 Å) and 1 V at 2.12 Å", "O7": "1 V at 2.02 Å, 4 Mg (2 at 2.10 and 2 at 2.11 Å) and 1 Cu at 2.23 Å"}, "shortest_distances_of_other_pairs_Å": {"Cu–Mg": 2.95, "Mg–Mg": 2.95, "Mg–V": 2.99}, "lowest_mixture_of_other_formulas": [{"formula": "MgO", "space_group": "Fm-3m", "share_of_atoms": 0.812, "formation_energy_eV_per_atom": -3.047, "structure_is_from": "the Materials Project"}, {"formula": "MgVO3", "space_group": "Cmcm", "share_of_atoms": 0.156, "formation_energy_eV_per_atom": -2.749, "structure_is_from": "the Materials Project"}, {"formula": "Cu", "share_of_atoms": 0.031}], "energy_above_that_mixture_meV_per_atom": 58}, "notes_on_the_results": {"notes": ["Through its 6 O, Cu shares edges with 12 Mg, and corners with 2 Cu (Cu–O–Cu 180°), 2 Mg and 2 V. Through its 6 O, each Mg shares edges with 0 to 2 Cu, 8 to 12 Mg and 0 to 2 V, and corners with 0 to 2 Cu, 4 to 6 Mg (Mg–O–Mg 171 to 180°) and 0 to 2 V. Through its 6 O, V shares edges with 12 Mg, and corners with 2 Cu, 2 Mg and 2 V (V–O–V 180°).", "Another structure of this formula, one from the Materials Project in space group P4/mmm, lies 3 meV per atom above the crystal, which counts as a tie, and has nearly the same volume.", "The magnetic order is undecided, since the lowest states are too close to rank with confidence.", "Occupations of the d shells' natural orbitals, out of 1 for each spin, with U = 1 eV on V: V, majority 1.00 × 2, 0.52, 0.24, 0.18 and minority 0.20, 0.16, 0.08, 0.07, 0.06.", "The electrons with a U may settle in several states, and this is the lowest that a search found in this cell.", "Its Fermi level lies about 0.5 eV below a gap of about 1.6 eV, with 1 hole between them for every 32 atoms. A functional without exact exchange, or a high symmetry, can spread out a carrier that the real crystal traps.", "The crystal comes out as a metal with its U, which suits insulators: a U favours moments, and an order of charges or orbitals that would open a gap can be missed."]}, "run_times": {"relaxation_and_ground_state": ["The learned potential PET-OMat, first guess at the structure, which DFT may not use (32 atoms): 9 s on 4 vCPUs (AMD EPYC).", "r²SCAN+U single point, 5 runs (32 atoms): from 17 s (24 k-points, spin-polarised, light settings) to 42 s (32 k-points, spin-polarised) on 4 vCPUs (AMD EPYC), summing to 2.1 min.", "r²SCAN+U single point, 22 runs (spin-polarised): from 15 s (32 atoms, 90 k-points, light settings) to 4.2 min (64 atoms, 360 k-points) on 16 vCPUs (AMD EPYC), summing to 18 min.", "r²SCAN+U search for the lowest filling of the orbitals, 2 runs (32 atoms, 8 k-points, spin-polarised, light settings): 22 s to 2.2 min each on 4 vCPUs (AMD EPYC).", "r²SCAN+U relaxation (32 atoms, 160 k-points, spin-polarised, 7 steps): 56 s on 16 vCPUs (AMD EPYC).", "r²SCAN+U single point with band energies, 2 runs (32 atoms, 720 k-points, spin-polarised): 74 s (bands at 19 k-points) and 94 s (bands at 158 k-points) on 16 vCPUs (AMD EPYC).", "Together these used 6.1 vCPU-hours."]}}